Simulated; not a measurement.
{"formula": "C13H14Cl2N2Zn", "space_group": "P2_1/m", "property": "band gap", "method": {"name": "HSE06, without phonons or spin–orbit coupling, but for the values that name the coupling", "program": "dft", "known_error": "In our tests on ten ionic halides to which it gave 4 to 6 eV, HSE06 was 1.1 to 2.6 eV narrower than the measured band gap."}, "notes": ["Coordinates of k are in the reciprocal axes of the conventional cell."], "structure": {"cell": {"a": 5.029, "b": 12.761, "c": 10.31, "beta": 93.26}, "sites": [["N", "4f", 0.2572, 0.1177, 0.2383], ["H", "2e", 0.0278, 0.25, 0.8368], ["H", "2e", 0.8882, 0.25, 0.676], ["H", "4f", 0.032, 0.1454, 0.0681], ["H", "4f", 0.1807, 0.5794, 0.4489], ["H", "4f", 0.2697, 0.0058, 0.9055], ["H", "4f", 0.2883, 0.1546, 0.6037], ["H", "4f", 0.4174, 0.1485, 0.7672], ["H", "4f", 0.4604, 0.079, 0.41], ["Zn", "2e", 0.4751, 0.25, 0.2182], ["C", "2e", 0.0767, 0.25, 0.7347], ["C", "4f", 0.0583, 0.094, 0.1515], ["C", "4f", 0.0694, 0.0555, 0.7251], ["C", "4f", 0.1089, 0.5092, 0.8333], ["C", "4f", 0.1412, 0.5306, 0.3638], ["C", "4f", 0.2341, 0.151, 0.7051], ["C", "4f", 0.2969, 0.056, 0.343], ["Cl", "2e", 0.5574, 0.25, 0.007], ["Cl", "2e", 0.7689, 0.25, 0.3899]], "relaxed_in": "r²SCAN+rVV10", "starting_structure": "a measured one from the Crystallography Open Database"}, "values": {"band_gap_eV": 4.81, "gap_type": "indirect", "valence_top_at": "zone-boundary point k = (0.5, 0, 0)", "conduction_bottom_at": "Γ", "least_direct_gap_eV": 4.9, "least_direct_gap_at": "Γ", "band_gap_with_spin_orbit_eV": 4.81}, "ground_state": {"method": "r²SCAN+rVV10", "program": "dft", "energy_above_hull_meV_per_atom": 150, "band_gap_eV": 3.96, "magnetic_order": "none"}, "notes_on_the_results": {"notes": ["Spin–orbit coupling doesn't change the gap in r²SCAN on this structure, and so is taken not to change HSE06's.", "The remaining notes are on the crystal's structure and ground state.", "Its volume ends 7% smaller than in the measured structure from which it began. The calculation leaves out thermal and zero-point expansion."]}, "run_times": {"this_property": ["HSE06 single point with band energies (64 atoms, 8 k-points, bands at 5 k-points): 39 s on 32 vCPUs (AMD EPYC).", "r²SCAN single point, 2 runs (64 atoms): 13 s (20 k-points) and 19 s (64 k-points) on 16 vCPUs (AMD EPYC).", "r²SCAN single point with band energies, 2 runs (64 atoms, 20 k-points): 17 s (bands at 40 k-points) and 27 s (bands at 44 k-points) on 16 vCPUs (AMD EPYC).", "r²SCAN+SOC single point with band energies (64 atoms, 20 k-points, with a search for the band edges over many further k-points): 43 s on 16 vCPUs (AMD EPYC).", "Together these used 53 vCPU-minutes.", "Of these, the runs added for a study of the band edges with spin–orbit coupling (methods run: r²SCAN, r²SCAN+SOC) used 32 vCPU-minutes.", "A calculation may also rest on runs that weren't added for it."]}}